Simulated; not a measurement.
{"formula": "Ni2HfSb", "space_group": "P6_3/mmc", "property": "electron–phonon coupling and superconductivity", "method": {"name": "Harmonic phonons and their coupling to the electrons by linear response in PBEsol, with spin–orbit coupling, and then the isotropic Eliashberg equations, with an assumed μ* of 0.13, the conventional value (arXiv:cond-mat/9604124), which we take at the phonons' root mean square energy", "program": "dft", "known_error": "In our tests on 11 heavy superconductors it gave 0.4 to 3.4 times the measured transition temperatures, and typically 0.8 times."}, "notes": ["The mesh of phonons stands for a supercell 13 Å wide. The electrons' smearing of 0.4 eV, with which the phonons were calculated, can hide a weak charge-density wave. For the sums over the Fermi surface, the phonons and their coupling were interpolated onto a much denser mesh.", "In our test, V and two compounds of Ni got three to five times their measured transitions, and other crystals that are rich in V, Cr or Ni may too.", "Our own script gets the gap at 0 K, which is Δ and not 2Δ, from the isotropic transition by Mitrović's fit, the coherence length from that gap, and the penetration depth from λ and the plasma energy, as means over directions for a crystal without defects.", "It's in PBEsol since we don't run r²SCAN's linear response with spin–orbit coupling."], "caution": "Some of these results are doubtful; see the notes after them.", "values": {"electron_phonon_coupling_lambda": 0.42, "lambda_by_the_element_that_moves": {"Ni": 0.19, "Hf": 0.13, "Sb": 0.1}, "three_lowest_branches_share_of_lambda_percent": 27, "most_strongly_coupled_share_of_the_zone_that_gives_half_of_lambda_percent": 41, "superconducting_temperature_K": 0.36, "superconducting_temperature_at_other_mu_star_K": {"0.10": 0.79, "0.16": 0.13}, "superconducting_temperature_anisotropic_K": 0.48, "superconducting_temperature_by_mcmillans_formula_K": 0.41, "superconducting_temperature_by_allen_and_dynes_formula_K": 0.41, "superconducting_gap_meV": 0.055, "london_penetration_depth_nm": 73, "coherence_length_nm": 810, "sommerfeld_coefficient_with_phonon_enhancement_mJ_per_K2_per_mol_of_formula_units": 9.2, "states_of_both_spins_at_fermi_level_per_eV_per_atom": 0.69, "plasma_energy_eV": 3.2, "root_mean_square_fermi_speed_1e6_m_per_s": 0.3, "coupling_weighted_logarithmic_mean_phonon_energy_meV": 14, "coupling_weighted_root_mean_square_phonon_energy_meV": 16, "lambda_times_mean_square_phonon_energy_meV2": 110, "phonon_energy_below_which_half_of_lambda_lies_meV": 13, "highest_phonon_energy_meV": 31}, "structure": {"cell": {"a": 4.178, "c": 8.232}, "sites": [["Ni", "4f", "1/3", "2/3", 0.5966], ["Hf", "2c", "1/3", "2/3", 0.25], ["Sb", "2a", 0, 0, 0]], "relaxed_in": "r²SCAN", "starting_structure": "a calculated one from the Materials Project"}, "ground_state": {"method": "r²SCAN", "program": "dft", "energy_above_hull_meV_per_atom": 50, "magnetic_order": "none"}, "notes_on_the_results": {"notes": ["The values aren't for the structure given, but for the one to which it relaxes again in PBEsol without spin–orbit coupling, where its volume is 1.6% smaller.", "The anisotropic transition temperature is from equations that let the gap vary over the Fermi surface, and follow the density of states away from the Fermi level. At a quarter of that temperature, the middle 90% of the states at the Fermi level have gaps of 0.036 to 0.086 meV, a spread of 76% of their mean. With a transition under 1 K, that spread is unsure, and isn't among the values.", "With an eighth of the points on the mesh for the Fermi surface, λ comes out within 1%, and the transition within 0.1 K. The full mesh's density of states is within 3% of the converged one. The phonons' own mesh wasn't refined. At q = (0.5, 0, 0) and q = (0.5, 0, 0.5) in the reciprocal axes of the cell that is given, where a distortion would double the primitive cell, the phonons are merely interpolated, so an instability there could be missed.", "The remaining notes are on the crystal's structure and ground state.", "Learned potentials relaxed some other structures of this formula and put them higher, and DFT didn't calculate them, so one may still be lower."]}, "run_times": {"this_property": ["PBEsol single point, 2 runs (8 atoms): 4 s (108 k-points) and 17 s (864 k-points) on 4 vCPUs (Intel Xeon).", "PBEsol relaxation (8 atoms, 405 k-points, 6 steps): 7 s on 4 vCPUs (AMD EPYC).", "PBEsol+SOC DFPT electron–phonon coupling with its ground state, Boltzmann resistivity and Eliashberg equations (8 atoms, 486 k-points, 18-point q-mesh, 9,216-point fine k- and q-mesh): 86 min on 60 vCPUs (Intel Xeon).", "Together these used 86 vCPU-hours."]}}